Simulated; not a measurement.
{"formula": "In5Ti2Cl12", "space_group": "C2/m", "property": "magnetic ordering temperature, exchange couplings and magnons", "method": {"name": "r²SCAN+U+rVV10 (U = 1.4 eV on Ti) fit to collinear orders' energies, with a classical Monte Carlo", "program": "The DFT code and UppASD 6.0.2", "known_error": "On oxides and fluorides with a U it was mostly too low, and came within a quarter of the measured ordering temperature for 7 of 9 in our first test but only 1 of 11 in a second, where it gave 0.1 to 2 times the measured one, and it was far too high for a ferromagnetic iodide."}, "notes": ["The couplings are from the energies of collinear orders, with the relaxed crystal held. 13 runs were made, in cells of up to 38 atoms. The k-meshes have 24 to 48 points.", "The Curie–Weiss temperature is much rougher than an ordering temperature, and can have the wrong sign where couplings compete.", "With the same couplings, quantum spins S would have mean-field and Curie–Weiss temperatures (S + 1)/S times as large as these classical ones.", "With a U the couplings and magnons may still be too strong. Classical spins order too low, which can hide that in the temperature.", "The remaining notes are on the crystal's structure and ground state.", "In our tests on five chlorides and bromides, the gap in r²SCAN with a U was up to 1.5 eV too narrow.", "r²SCAN+U+rVV10 can choose the wrong magnetic order, or give one to a crystal that really has none.", "A U can give moments to a compound with one d electron that really has none, as it does the metal SrVO₃, and VO₂, whose ions really pair."], "caution": "Some of these results are doubtful; see the notes after them.", "structure": {"cell": {"a": 15.644, "b": 7.279, "c": 8.769, "beta": 92.74}, "sites": [["In", "2a", 0, 0, 0], ["In", "4i", 0.2879, 0, 0.1954], ["In", "4i", 0.2715, 0, 0.7563], ["Ti", "4h", 0, 0.2593, 0.5], ["Cl", "4i", -0.021, 0, 0.3136], ["Cl", "4i", 0.5145, 0, 0.6984], ["Cl", "8j", 0.1473, 0.2493, 0.4714], ["Cl", "8j", 0.1302, 0.2479, 0.0221]], "relaxed_in": "r²SCAN+U+rVV10 (U = 1.4 eV on Ti)", "starting_structure": "a calculated one from the Alexandria database"}, "values": {"neel_temperature_K": null}, "ground_state": {"method": "r²SCAN+U+rVV10", "program": "dft", "energy_above_hull_meV_per_atom": 54, "magnetic_order": "antiferromagnetic"}, "notes_on_the_results": {"notes": ["The fit is too poor for any of the figures below to be given as a value. Such a misfit comes from couplings of more than two spins, from orbitals that are filled differently in different orders, or from longer couplings than could be fitted.", "They are fitted to E = −Σ J e·e over pairs of unit vectors, so a positive J favours parallel spins. There are 5 couplings, out to 8.8 Å, which take in those of longer bonds. Of the couplings, 4 are too small to tell from none, and taken as none. The fit misses the energies by 17 meV per spin, where those energies span 57 meV per spin. The spins are Ti 0.5 μB, as their shares of the net moment when all are parallel.", "The chief couplings in meV, each with the first atom's number of such neighbours: Ti–Ti +8.5 (2 at 8.77 Å).", "All of one atom's couplings add up to: Ti +17.0 meV.", "In the model this order is stable against every small turn, so no spiral, canting or other order lies lower.", "In a classical Monte Carlo (UppASD) it orders at 1.2 K, against 66 K in mean field. Its couplings of over a twentieth of the strongest join the spins only into chains. The Monte Carlo's figure then rests on what little holds the order together, and on the shape of the sample that was simulated, so it isn't given as a value. Whether and where the real crystal orders would also depend on quantum fluctuations and on the anisotropy, which is left out. The Curie–Weiss temperature is +66 K for these classical spins.", "Magnons, by UppASD's linear spin-wave theory without anisotropy: their band is 132 meV wide, and the long waves depend too much on distant couplings to be settled.", "The remaining notes are on the crystal's structure and ground state.", "The crystal's relaxation moved far from the starting structure."]}, "run_times": {"this_property": ["r²SCAN+U+rVV10 single point, 13 runs (spin-polarised): from 17 s (19 atoms, 48 k-points) to 77 s (38 atoms, 24 k-points) on 16 vCPUs (Intel Xeon), summing to 8.0 min.", "UppASD, classical Heisenberg Monte Carlo temperature scan with the model's ground state and spin waves (4 spins and 4 couplings per cell, supercells of some thousands of spins): 20 s on 16 vCPUs (Intel Xeon).", "Together these used 2.2 vCPU-hours."]}}